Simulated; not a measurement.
{"formula": "Ca4MgF10", "space_group": "I4/m", "property": "Seebeck coefficient against doping and temperature", "of": {"carriers": "electrons"}, "method": {"name": "Boltzmann equation at a constant relaxation time, on HSE06's bands with spin–orbit coupling, as our own script fitted them to its levels and r²SCAN's", "program": "The DFT code and BoltzTraP2 26.3.1", "known_error": "In our only tests with gaps over 1 eV in r²SCAN, on three oxides and TiCoSb, whose gaps reach 2.2 eV, it fell short of all 14 measured coefficients, typically by a third."}, "notes": ["BoltzTraP2 interpolated the bands from 178 k-points that symmetry leaves distinct, and misses further points near the edges by about 3 meV.", "Each mass is that of one parabolic band with as many electrons and the same conductivity or Seebeck coefficient.", "The values without an axis are for grains of all orientations side by side.", "While one sign of carrier conducts, the coefficient depends on how the relaxation time changes with energy, and not on its length. The second set of values has scattering in proportion to the density of states, which in doped crystals missed measurements by more, nearly always falling short, and sometimes had the wrong sign.", "The highest power factor is sought among the dopings of 10¹⁷ to 10²¹ per cm³ that give the coefficient the carriers' own sign, and leave the Fermi level within 0.5 eV of the gap.", "Doping only moves the Fermi level in the static crystal's bands, which is crude at 10²¹ per cm³. Phonon drag and polarons are left out, and whether the crystal can be so doped or so heated isn't calculated.", "The remaining notes are on the crystal's structure and ground state.", "The gap of a halide in r²SCAN is typically 25 to 35% too narrow, by our tests."], "caution": "Some of these results are doubtful; see the notes after them.", "values": {"net_doping_per_cm3": [1e+18, 1e+19, 1e+20, 1e+21], "seebeck_coefficient_microvolt_per_K": {"300 K": [-419, -227, -76, null], "600 K": [-508, -312, -134, null], "900 K": [-561, -364, -177, null]}, "seebeck_coefficient_with_scattering_by_density_of_states_microvolt_per_K": {"300 K": [-370, -184, -51, null], "600 K": [-461, -266, -98, null], "900 K": [-513, -316, -135, null]}, "seebeck_coefficient_by_axis_microvolt_per_K": {"a": {"300 K": [-420, -228, -75, null], "600 K": [-509, -312, -134, null], "900 K": [-561, -364, -177, null]}, "c": {"300 K": [-416, -225, -76, null], "600 K": [-507, -311, -135, null], "900 K": [-561, -364, -178, null]}}, "conductivity_over_relaxation_time_1e18_per_ohm_m_s": {"300 K": [0.05, 0.5, 4.9, null], "600 K": [0.049, 0.49, 4.8, null], "900 K": [0.048, 0.48, 4.7, null]}, "conductivity_over_relaxation_time_by_axis_1e18_per_ohm_m_s": {"a": {"300 K": [0.049, 0.49, 4.8, null], "600 K": [0.048, 0.48, 4.8, null], "900 K": [0.048, 0.47, 4.7, null]}, "c": {"300 K": [0.052, 0.51, 4.9, null], "600 K": [0.05, 0.5, 4.9, null], "900 K": [0.049, 0.49, 4.8, null]}}, "fermi_level_above_the_conduction_band_bottom_eV": {"300 K": [-0.06, 0.01, 0.13, null], "600 K": [-0.17, -0.05, 0.12, null], "900 K": [-0.31, -0.13, 0.09, null]}, "conductivity_mass_in_electron_masses": {"300 K": [0.57, 0.57, 0.58, null], "600 K": [0.58, 0.58, 0.59, null], "900 K": [0.59, 0.59, 0.6, null]}, "seebeck_mass_in_electron_masses": {"300 K": [0.56, 0.56, 0.56, null], "600 K": [0.56, 0.56, 0.56, null], "900 K": [0.56, 0.56, 0.56, null]}, "highest_power_factor_over_relaxation_time_1e10_W_per_m_K2_s": {"300 K": 3.1, "600 K": 8.7, "900 K": 15}, "doping_at_that_power_factor_per_cm3": {"300 K": 4e+19, "600 K": 1e+20, "900 K": 2e+20}, "seebeck_coefficient_at_that_power_factor_microvolt_per_K": {"300 K": -131, "600 K": -132, "900 K": -137}, "gap_of_these_bands_eV": 9.14}, "structure": {"cell": {"a": 8.444, "c": 5.347}, "sites": [["Ca", "8h", 0.2028, 0.3992, 0], ["Mg", "2a", 0, 0, 0], ["F", "4d", 0, 0.5, 0.25], ["F", "16i", 0.0969, 0.1913, 0.2391]], "relaxed_in": "r²SCAN", "starting_structure": "a calculated one from the Alexandria database"}, "ground_state": {"method": "r²SCAN", "program": "dft", "energy_above_hull_meV_per_atom": 55, "magnetic_order": "none"}, "notes_on_the_results": {"notes": ["The bands are r²SCAN's, corrected by a fit to HSE06's own levels at 36 k-points. Near the edges the fit misses a point that is left out of it by about 2 meV, on average.", "The bands have a gap of 9.14 eV, against a gap of 7.74 eV in r²SCAN with spin–orbit coupling.", "Within 0.3 eV of their bottom, the conduction bands have minima at Γ (one valley).", "A null Seebeck coefficient at one doping is where the Fermi level would lie over 0.5 eV beyond the gap, which wasn't calculated."]}, "run_times": {"this_property": ["r²SCAN+SOC single point with band energies, 6 runs (15 atoms, 45 k-points): from 8 s (bands at 3 k-points) to 63 s (bands at 82 k-points) on 16 vCPUs (Intel Xeon), summing to 2.6 min.", "Gaussian-process model of a hybrid's correction to the bands, 3 runs: 1 to 2 s each on 4 vCPUs (AMD EPYC), summing to 5 s.", "HSE06+SOC single point with band energies, 2 runs (15 atoms, 3×3×3 k-mesh, light settings): 67 s (bands at 12 k-points) and 2.2 min (bands at 18 k-points) on 16 vCPUs (Intel Xeon).", "BoltzTraP2, band interpolation and Boltzmann transport (15 atoms, 16 bands, 178 irreducible k-points): 9 s on 4 vCPUs (AMD EPYC).", "BoltzTraP2, band interpolation and search for valleys (15 atoms, 16 bands, 178 irreducible k-points): 5 s on 4 vCPUs (AMD EPYC).", "Together these used 96 vCPU-minutes."]}}